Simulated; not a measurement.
{"property": "capture of carriers at a defect's level", "host": "α-Al₂O₃", "formula": "Al2O3", "space_group": "R-3c", "defect": "Ca on a site of Al next to Hf on a site of Al", "symbol": "Ca_Al–Hf_Al", "level": "(-1/-2)", "method": "Every value is calculated by DFT, and not measured, in our plane-wave PAW DFT code. Each is under its method's name: the screened hybrid HSE06; DD-r²SCAN, which is r²SCAN with a share of 1/ε∞ = 0.322 of unscreened exact exchange; the middle-range hybrid HISS; or plain r²SCAN, whose gap is too narrow. The cell has 190 sites, on r²SCAN's lattice, with one mean-value k-point and smooth cutoffs centred on 510 eV (HSE06 and HISS) and 540 eV (DD-r²SCAN and r²SCAN). Each charge's start came from a search of many sites, shapes and spins in r²SCAN and HSE06, on an earlier build. HSE06 relaxed those starts. To find two states that a downhill path joins, one charge's structure is then given the other charge and relaxed. Each method relaxed both states at those spins, and followed each along the line through the minima, with closed shells kept unpolarised. Lower electronic states were searched for at both minima's structures, and not at the other points. The points take a looser SCF tolerance than the default, which moved a test's energy by under 0.2 meV. Where the carrier leaves its orbital on the defect, the difference of the two curves is extended as a straight line. Levels have Kumagai and Oba's correction (Phys. Rev. B 89, 195205), and count from that method's own band edges. The ions beyond the cell are added, as a second vibration that a point charge displaces, to the relaxation energies, Huang–Rhys factors, light, barriers and cross-sections. Cross-sections follow Alkauskas, Yan and Van de Walle (Phys. Rev. B 90, 075202), on each method's anharmonic curves. All take HSE06's electron–phonon coupling with the bands within 26 meV of the edge, uncorrected for the cell's charge, and a point charge's Sommerfeld factor at HSE06's harmonic mean mass. That analysis is by our own code. There is no spin–orbit coupling, dispersion term, vibrational entropy or narrowing of the gap by vibrations.", "lab_check": {"result": "This kind missed most of the marks that were set before it was compared with measurements. Only its levels passed. The figures are HSE06's, mostly for Si, Ge and GaN, and no gate oxide or silicon nitride was checked.", "levels": "Passed in HSE06 and DD-r²SCAN, and missed in the other two. 55 of 57 were found, and missed by 0.13 eV on average (10% of the gap), and by up to 0.67. DD-r²SCAN's missed by 0.13, HISS's by 0.18 and r²SCAN's by 0.28. Differences within a host missed by 0.14 eV, which is 90% of their mean size, though those over 0.2 eV had the right sign in 93% of pairs. The only three in oxides (Ga₂O₃ and ZnO) were all about 0.4 eV too shallow (34 to 71% of their depth). HSE06's gaps of GaN and AlN are 8% too narrow, and the other hybrids' 5 to 16% too wide. Oxides' gaps may be further off.", "relaxation_energies": "Missed. 20 were too large by 0.17 eV on average (53% of the measured mean), as an offset and not a factor, and the other hybrids' were larger still. In GaN about 0.07 eV of that comes from how the measured ones are defined. Changes within a host were good to 28%, and those over 0.1 eV had the right sign in 96% of pairs. Ten phonon energies were 37% too low, largely as they leave out the ions beyond the cell.", "light": "Missed. All 16 energies were too low, by 0.45 eV on average (17%; DD-r²SCAN's missed by 12% and HISS's by 11%) and by up to 1.3 in ZnO, though changes over 0.2 eV within a host all had the right sign. Ten widths in GaN were within 11% on average, but their order was unreliable.", "cross_sections": "Missed badly. 30 of 44 got a value. The 16 that release under three times their relaxation energy were off by a median factor of 10, and by up to 10⁵. The other 14 were off by a median factor of about 6,000, and by up to 10¹⁰ or more, nearly all too low, as were all 7 at attractive centres.", "barriers": "Missed. The cross-sections' own had a value for only 11, which missed by 0.02 eV on average, or as much as their size. Of the 16 classical barriers on the curves, 8 were under 0.1 eV, and the rest were 0.12 to 2.3 eV. So a high barrier or a small cross-section here doesn't show that the real capture is slow."}, "known_error": "A random sample, of 69 levels of 25 defects, was repeated in HSE06 in a cell about twice as large, at one k-point. In gaps over 2 eV the levels moved by 0.3% of the gap on average, the relaxation energies by 1.5% of their mean and the barriers by 5% of theirs. In narrower gaps those were 1.3%, 7% and 27%, the last mostly in a few cases. Cross-sections typically moved under twofold, but at worst by over 10⁵ (in Ge). By the later, fuller set of those repeats, about one in nine distances between the minima, and one in seven Huang–Rhys factors, moved by 10% or more. Searching 26 crossings in all coordinates changed their barriers by about 20% of their mean, and lowered 5 by over 0.1 eV. In a small cell, VASP's HSE06 repeated 172 sums of the two relaxation energies to 0.3% of their mean in the wider gaps, and to 0.5% in the narrower. In one more it ended in another electronic state, and was 55% higher. A barrier that rests on an extended curve is rough. Searching 61 defects again, with three times the random moves, found a lower state at 7 of their 183 stable charges (4%).", "definitions": "Q is the mass-weighted distance along the straight line from the higher charge's minimum (x = 0) to the lower's (x = 1). A charge's relaxation energy is its energy at the other's structure above its own minimum. Its phonon energy is from the cell's curvature along Q about that minimum, and its Huang–Rhys factor counts the phonons in its relaxation. A barrier on the curves is the least classical energy at which the two states meet, with the carrier at its band's edge. Tunnelling or a crossing off the line can make a real activation energy far lower, and a repulsive centre's field adds to it. Marcus's is (released − λ)²/4λ, for the mean relaxation energy λ, where the two are within twofold. A capture is inverted if it releases more than the final charge's relaxation energy. Light's energies are vertical ones, between the level and that band's edge. They're given where they lie in the gap and both charges keep the carrier on the defect, and don't show that it glows. A width is at half height, for a Gaussian. It takes one vibration along the line for all those in the cell, and so is narrower than they would give wherever soft and stiff ones both take part. A cross-section is for direct capture by many phonons alone, into one final structure, and is the coefficient over √(3kT/m), with the density-of-states mass. It leaves out capture through excited or hydrogen-like states, other vibrations, Auger capture and light, so a real one can be far larger. The carrier is taken to be in its band, though many oxides trap holes by themselves. A host's atom between the sites, with an empty site beside it, has sometimes just swung aside by about 1 Å, with its bonds whole. A small v is a vacancy.", "notes_with_values_in_HSE06_unless_they_name_another_method": ["Some of these results are doubtful; see the notes after them."], "band_gap_eV": {"HSE06": 8.11, "DD-r²SCAN": 10.15, "HISS": 9.45, "r²SCAN": 7.15}, "level_above_valence_band_eV": {"HSE06": 7.83, "DD-r²SCAN": 9.12, "HISS": 8.67, "r²SCAN": 7.12}, "distance_between_the_minima_u½Å": {"HSE06": 5.93, "DD-r²SCAN": 6.01, "HISS": 6.02, "r²SCAN": 5.91}, "longest_move_of_an_atom_Å": {"HSE06": 1.02, "DD-r²SCAN": 1.04, "HISS": 1.03, "r²SCAN": 1.01}, "part_of_each_relaxation_energy_from_ions_beyond_the_cell_eV": 0.39, "states": [{"charge": -1, "net_spin_μB": 1, "structure_in_HSE06": "One Ca lies on a 6-fold site of Al, with 6 O at 2.09 to 2.29 Å. One Hf lies on a 6-fold site of Al, with 6 O at 2.06 to 2.13 Å. Those two atoms are 2.83 Å apart.", "relaxation_energy_eV": {"HSE06": 2.6, "DD-r²SCAN": 2.7, "HISS": 2.74, "r²SCAN": 2.55}, "phonon_energy_meV": {"HSE06": 45, "DD-r²SCAN": 46, "HISS": 46, "r²SCAN": 45}, "Huang_Rhys_factor": {"HSE06": 53.0, "DD-r²SCAN": 54.0, "HISS": 54.0, "r²SCAN": 52.0}}, {"charge": -2, "net_spin_μB": 0, "structure_in_HSE06": "One Al lies between the sites, with 3 O at 1.80 Å. One Ca lies on a 6-fold site of Al, with 6 O at 2.08 to 2.29 Å. One Hf lies on a 6-fold site of Al, with 6 O at 2.06 to 2.17 Å and 1 Al at 2.65 Å. A 6-fold site of Al is empty, 1.04 Å from the Al, 6.67 Å from the Ca and 3.69 Å from the Hf.", "relaxation_is_a_rough_one_from_an_extended_curve_in": "HSE06 and r²SCAN", "relaxation_energy_eV": {"HSE06": 1.71, "DD-r²SCAN": 1.92, "HISS": 1.91, "r²SCAN": 1.52}, "phonon_energy_meV": {"HSE06": 48, "DD-r²SCAN": 49, "HISS": 49, "r²SCAN": 47}, "Huang_Rhys_factor": {"HSE06": 31.0, "DD-r²SCAN": 35.0, "HISS": 34.0, "r²SCAN": 28.0}}], "electron_capture": {"reaction": "Ca_Al–Hf_Al(-1) + e⁻ → Ca_Al–Hf_Al(-2)", "centre": "repulsive", "energy_released_eV": {"HSE06": 0.29, "DD-r²SCAN": 1.03, "HISS": 0.78, "r²SCAN": 0.03}, "Marcus's_barrier_eV": {"HSE06": 0.4, "DD-r²SCAN": 0.18, "HISS": 0.26, "r²SCAN": 0.49}, "absorbed_light_that_frees_the_carrier_eV": {"HSE06": 2.89, "DD-r²SCAN": 3.74, "HISS": 3.52, "r²SCAN": 2.59}, "direct_multiphonon_cross_section_at_300_K_cm²": {"HSE06": "under 1e-24", "DD-r²SCAN": 9.1e-22, "HISS": "under 1e-24", "r²SCAN": "under 1e-24"}, "in_HSE06": {"coupling_eV_per_u½Å": 0.077, "coupling_taken_at": "Ca_Al–Hf_Al(-2)", "Sommerfeld_factor_at_300_K": 0.011}}, "hole_capture": {"reaction": "Ca_Al–Hf_Al(-2) + h⁺ → Ca_Al–Hf_Al(-1)", "centre": "attractive", "energy_released_eV": {"HSE06": 7.83, "DD-r²SCAN": 9.12, "HISS": 8.67, "r²SCAN": 7.12}, "barrier_on_the_curves_eV": {"HSE06": "over 2.5", "DD-r²SCAN": "over 2.5", "HISS": "over 2.5", "r²SCAN": "over 2.5"}, "Marcus's_barrier_eV": {"HSE06": "over 2.5", "DD-r²SCAN": "over 2.5", "HISS": "over 2.5", "r²SCAN": "over 2.5"}, "emitted_light_eV": {"HSE06": 5.22, "DD-r²SCAN": 6.41, "HISS": 5.93, "r²SCAN": 4.56}, "its_width_at_0_K_eV": {"HSE06": 0.63, "DD-r²SCAN": 0.63, "HISS": 0.64, "r²SCAN": 0.62}, "doubts_on_the_cross_section": "In HSE06 the capture releases over three times its relaxation energy, where one vibration gives far too little, and other routes usually take over. The coupling along the line is very weak, as it is where symmetry forbids it, so other vibrations, or a band just past the edge, may carry the capture. An attractive centre often captures much faster through its hydrogen-like states.", "direct_multiphonon_cross_section_at_300_K_cm²": {"HSE06": "under 1e-24", "DD-r²SCAN": "under 1e-24", "HISS": "under 1e-24", "r²SCAN": "under 1e-24"}, "in_HSE06": {"coupling_eV_per_u½Å": 0.0027, "coupling_taken_at": "Ca_Al–Hf_Al(-2)", "Sommerfeld_factor_at_300_K": 31.0}}, "agreement_between_methods": {"the_level_lies": {"in the gap's upper half": "HSE06, DD-r²SCAN, HISS and r²SCAN"}, "the_lower_barrier_on_the_curves_is": {"the electron's": "HSE06, DD-r²SCAN, HISS and r²SCAN"}, "the_electron's_capture_is": {"not inverted": "HSE06, DD-r²SCAN, HISS and r²SCAN"}, "the_hole's_capture_is": {"inverted": "HSE06, DD-r²SCAN, HISS and r²SCAN"}, "range_of_λ_among_the_hybrids_as_percent_of_its_mean": 7}, "atoms_in_HSE06": {"orbital_that_takes_the_carrier": "By Löwdin's projections at x = 0.44 and one k-point, which can make like atoms differ, it has 56% on Hf1 (mostly d) and 11% on Al2 (mostly p), and 4% on the half of the atoms that is furthest from the defect.", "bonds_and_near_distances_that_change_most_Å_from_-1_to_-2": ["Al2–O12 1.981 → 2.893", "Al2–O10 1.981 → 2.893", "Al2–O11 1.981 → 2.893", "Al1–O12 1.967 → 1.866", "Al1–O11 1.967 → 1.866", "Al1–O10 1.967 → 1.866"], "columns": "atom | place at x = 0, in Å from the defect's middle | move to x = 1, in Å | moments at x = 0 and 1, in μB | Bader charges likewise", "nearest_atoms": ["Ca1 | 0.00 0.00 1.42 | 0.00 0.00 0.02 | 0.06 0.00 | 1.50 1.53", "Hf1 | 0.00 0.00 -1.42 | 0.00 0.00 -0.13 | 0.62 0.00 | 2.22 1.64", "O1 | -1.05 1.56 -2.26 | -0.03 0.07 0.06 | 0.03 0.00 | -1.65 -1.65", "O2 | -0.82 -1.69 -2.26 | -0.05 -0.06 0.06 | 0.03 0.00 | -1.65 -1.65", "O3 | 1.87 0.13 -2.26 | 0.08 -0.01 0.06 | 0.03 0.00 | -1.65 -1.65", "O4 | 1.95 -0.14 2.15 | 0.01 0.00 -0.02 | 0.00 0.00 | -1.68 -1.68", "O5 | -0.85 1.76 2.15 | 0.00 0.00 -0.02 | 0.00 0.00 | -1.68 -1.68", "O6 | -1.10 -1.62 2.15 | 0.00 -0.01 -0.02 | 0.00 0.00 | -1.68 -1.68", "O7 | 0.85 -1.47 -0.12 | -0.01 0.03 -0.02 | 0.03 0.00 | -1.62 -1.62", "O8 | -1.69 -0.01 -0.12 | 0.03 -0.01 -0.02 | 0.03 0.00 | -1.62 -1.62", "O9 | 0.84 1.47 -0.12 | -0.03 -0.03 -0.02 | 0.03 0.00 | -1.62 -1.62", "Al1 | 0.00 0.00 -7.89 | 0.00 0.00 0.16 | 0.00 0.00 | 2.59 2.59", "Al2 | 0.00 0.00 -5.21 | 0.00 0.00 1.02 | 0.02 0.00 | 2.59 2.32", "O10 | -0.73 -1.26 -6.56 | -0.04 -0.06 -0.09 | 0.00 0.00 | -1.73 -1.71", "O11 | -0.73 1.26 -6.56 | -0.04 0.07 -0.09 | 0.00 0.00 | -1.73 -1.71", "O12 | 1.45 0.00 -6.56 | 0.07 0.00 -0.09 | 0.00 0.00 | -1.73 -1.71"]}, "curves_in_HSE06": {"columns": "x | Q in u½Å | the cell's energy in eV above its own minimum, of Ca_Al–Hf_Al(-1) | of Ca_Al–Hf_Al(-2). Brackets mark a point that the curve leaves out, as one charge's electrons are changing their state there or before it, and a dash one that wasn't obtained.", "points": ["-0.44 | -2.63 | 2.629 | (4.089)", "-0.34 | -2.03 | 1.429 | (2.879)", "-0.24 | -1.41 | 0.631 | (2.056)", "-0.14 | -0.85 | 0.209 | (1.596)", "0.00 | 0.00 | 0.000 | (1.282)", "0.11 | 0.66 | 0.090 | 1.234", "0.22 | 1.32 | 0.306 | 1.241", "0.33 | 1.98 | 0.570 | 1.218", "0.44 | 2.64 | 0.825 | 1.112", "0.56 | 3.30 | 1.048 | 0.910", "0.67 | 3.96 | 1.249 | 0.636", "0.78 | 4.61 | 1.470 | 0.343", "0.89 | 5.27 | 1.766 | 0.101", "1.00 | 5.93 | 2.206 | 0.000", "1.14 | 6.74 | 3.049 | 0.208", "1.23 | 7.27 | 3.850 | 0.631", "1.32 | 7.85 | 5.009 | 1.432", "1.42 | 8.41 | 6.489 | 2.636"]}, "host_crystal": {"primitive_cell_Å": ["-4.7596 0.0000 0.0000", "2.3798 -4.1219 0.0000", "-2.3798 1.3740 4.3321"], "supercell_matrix": [[-2, -3, -1], [0, 2, -1], [3, 0, -1]], "nearest_image_Å": 12.7, "means_over_directions_in_r²SCAN": {"optical_permittivity": 3.1, "static_permittivity": 10.1, "mean_longitudinal_optical_phonon_meV": 108}, "masses_of_one_band_and_valley_in_HSE06": {"electron": {"density_of_states": 0.38, "harmonic_mean": 0.38}, "hole": {"density_of_states": 2.1, "harmonic_mean": 0.9}}}, "notes_on_the_results": {"notes_with_values_in_HSE06_unless_they_name_another_method": ["This Ca_Al–Hf_Al(-2) lies 0.14 eV above the lowest that was found at that charge, and so is metastable. The level between the two charges' lowest states is at 7.68 eV from the valence band's edge.", "At the other charge's structure Ca_Al–Hf_Al(-2) has a lower electronic state than the one whose values are given: by 0.58 eV in DD-r²SCAN (net spin 2 μB) and 0.51 eV in HISS (net spin 2 μB).", "In HSE06, DD-r²SCAN, HISS and r²SCAN an atom moves by over 0.6 Å, so one straight vibration describes the change only roughly."]}, "run_times": ["HSE06 relaxation and search for lower electronic states in our DFT code, 4 runs (190 atoms): 23 to 49 s each on one H100.", "HSE06 in our DFT code: both charges' relaxations, the points of both curves, and the searches for lower electronic states (190 atoms): 386 s on one H100.", "HSE06 relaxation of the perfect supercell, and band edges in the primitive cell, in our DFT code (190 atoms): 22 s on one H200.", "HSE06 electron–phonon couplings with the band edges in our DFT code (190 atoms): 59 s on one H100.", "DD-r²SCAN in our DFT code: both charges' relaxations, the points of both curves, and the searches for lower electronic states (190 atoms): 449 s on one H100.", "DD-r²SCAN relaxation of the perfect supercell, and band edges in the primitive cell, in our DFT code (190 atoms): 14 s on one H200.", "HISS in our DFT code: both charges' relaxations, the points of both curves, and the searches for lower electronic states (190 atoms): 383 s on one H100.", "HISS relaxation of the perfect supercell, and band edges in the primitive cell, in our DFT code (190 atoms): 28 s on one H200.", "r²SCAN in our DFT code: both charges' relaxations, the points of both curves, and the searches for lower electronic states (190 atoms): 1,259 s on 32 vCPUs (AMD EPYC 9755).", "r²SCAN relaxation of the perfect supercell, and band edges in the primitive cell, in our DFT code (190 atoms): 12 s on 32 vCPUs (AMD EPYC)."]}